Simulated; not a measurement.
{"formula": "SbSe", "space_group": "P-3m1", "property": "plasma frequency and Fermi velocity", "method": {"name": "r²SCAN+rVV10", "program": "The DFT code and BoltzTraP2 26.3.1", "known_error": "In our tests on 28 metals, its plasma frequencies missed the measured ones by 13% in the median and were mostly too high, most of all in the magnets Fe and FeSn, at 1.7 and 2.6 times the measured."}, "notes": ["BoltzTraP2 interpolated the bands from 11454 irreducible k-points. The sums over the Fermi surface are at 300 K, without spin–orbit coupling. The plasma frequency is Drude's, unscreened. All electrons are taken to have one mean free path λ, which isn't calculated. Correlations that make electrons heavier are left out."], "caution": "Some of these results are doubtful; see the notes after them.", "structure": {"cell": {"a": 4.076, "c": 23.393}, "sites": [["Sb", "2c", 0, 0, 0.1244], ["Sb", "2d", "1/3", "2/3", 0.2826], ["Sb", "2d", "1/3", "2/3", 0.5345], ["Se", "2c", 0, 0, 0.3483], ["Se", "2d", "1/3", "2/3", 0.0596], ["Se", "2d", "1/3", "2/3", 0.796]], "relaxed_in": "r²SCAN+rVV10", "starting_structure": "a calculated one, made by putting other elements into a structure from the Materials Project or the Crystallography Open Database and relaxing it with the learned potential PET-OMat"}, "values": {"plasma_frequency_eV": 0.48, "rms_fermi_velocity_1e5_m_per_s": 2.82, "resistivity_times_mean_free_path_1e-16_ohm_m2": 685, "lowest_plasma_frequency_eV": 0.37, "highest_plasma_frequency_eV": 0.53, "resistivity_times_mean_free_path_along_best_axis_1e-16_ohm_m2": 594, "resistivity_times_mean_free_path_along_worst_axis_1e-16_ohm_m2": 988}, "ground_state": {"method": "r²SCAN+rVV10", "program": "dft", "energy_above_hull_meV_per_atom": 22, "magnetic_order": "none"}, "notes_on_the_results": {"notes": ["The plasma frequency is 0.53 eV in the ab plane and 0.37 along c, with a root mean square of 0.48. On their own k-mesh, these sums have 0.031 states per eV and atom at the Fermi level.", "The resistivity times λ is 594 × 10⁻¹⁶ Ω m² in the ab plane and 988 along c, with a harmonic mean of 685.", "In this method it has few carriers, whose number rests on a slight overlap of the bands, so these figures are only rough.", "The remaining notes are on the crystal's structure and ground state.", "Learned potentials relaxed some other structures of this formula and put them higher, and DFT didn't calculate them, so one may still be lower.", "The ground state's bands, in r²SCAN+rVV10, touch or overlap only slightly, and that functional can close a real gap."]}, "run_times": {"this_property": ["r²SCAN+rVV10 single point with band energies, 21 runs (12 atoms, 144 k-points): from 10 s (bands at 81 k-points) to 2.1 min (bands at 1,441 k-points) on 16 vCPUs (AMD EPYC), summing to 24 min.", "BoltzTraP2, band interpolation and Boltzmann transport, 5 runs (12 atoms, 3 bands): from 3 s (38 irreducible k-points) to 11 s (1,370 irreducible k-points) on 4 vCPUs, summing to 25 s.", "BoltzTraP2, band interpolation and Boltzmann transport, 2 runs (12 atoms, 3 bands): 82 s (4,323 irreducible k-points) and 7.8 min (11,454 irreducible k-points) on 32 vCPUs.", "Together these used 11 vCPU-hours."]}}